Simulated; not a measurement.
{"formula": "VCoSn", "space_group": "F-43m", "property": "Seebeck coefficient against doping and temperature", "of": {"carriers": "electrons"}, "method": {"name": "Boltzmann equation at a constant relaxation time, on HSE06's bands with spin–orbit coupling", "program": "The DFT code and BoltzTraP2 26.3.1", "known_error": "In our tests on 16 doped crystals with gaps under 1 eV in r²SCAN, it missed 66 measured coefficients by 20 μV/K in the median, and nine in ten by under 70. Our tests had bands that were fitted to HSE06's levels at fewer k-points."}, "notes": ["In an intermetallic compound of a transition metal, HSE06 can make the gap far too wide.", "Each mass is that of one parabolic band with as many electrons and the same conductivity or Seebeck coefficient. Those are of the electrons alone, and count the undoped crystal's own among them.", "While one sign of carrier conducts, the coefficient depends on how the relaxation time changes with energy, and not on its length. The second set of values has scattering in proportion to the density of states, which in doped crystals missed measurements by more, nearly always falling short, and sometimes had the wrong sign.", "Doping only moves the Fermi level in the static crystal's bands, which is crude at 10²¹ per cm³. Phonon drag and polarons are left out, and whether the crystal can be so doped or so heated isn't calculated.", "The remaining notes are on the crystal's structure and ground state.", "r²SCAN puts the magnetic metals Cr, Fe and Co too low in energy beside many of their compounds, so one that has been made can seem unstable, most of all where that element is among its competing phases.", "In an intermetallic compound, boride, carbide or silicide of a transition metal, the gap in r²SCAN can be too wide as well as too narrow."], "caution": "Some of these results are doubtful; see the notes after them.", "values": {"net_doping_per_cm3": [1e+18, 1e+19, 1e+20, 1e+21], "seebeck_coefficient_microvolt_per_K": {"300 K": [-631, -433, -239, -84], "600 K": [-723, -525, -328, -150], "900 K": [-643, -581, -386, -200]}, "seebeck_coefficient_with_scattering_by_density_of_states_microvolt_per_K": {"300 K": [-588, -390, -196, -48], "600 K": [-667, -469, -273, -95], "900 K": [-677, -518, -321, -133]}, "conductivity_over_relaxation_time_1e18_per_ohm_m_s": {"300 K": [0.019, 0.19, 1.9, 18], "600 K": [0.018, 0.18, 1.8, 17], "900 K": [0.019, 0.16, 1.6, 15]}, "undoped_seebeck_coefficient_microvolt_per_K": {"600 K": -42, "900 K": -43}, "undoped_seebeck_coefficient_with_scattering_by_density_of_states_microvolt_per_K": {"600 K": -734, "900 K": -530}, "undoped_conductivity_over_relaxation_time_1e18_per_ohm_m_s": {"600 K": 7.8e-05, "900 K": 0.0097}, "undoped_carriers_of_each_sign_per_cm3": {"600 K": 2300000000000000.0, "900 K": 3.4e+17}, "fermi_level_above_the_conduction_band_bottom_eV": {"300 K": [-0.13, -0.07, 0.0, 0.11], "600 K": [-0.31, -0.19, -0.07, 0.09], "900 K": [-0.51, -0.34, -0.16, 0.05]}, "conductivity_mass_in_electron_masses": {"300 K": [1.5, 1.5, 1.5, 1.6], "600 K": [1.6, 1.6, 1.6, 1.7], "900 K": [1.8, 1.8, 1.8, 1.9]}, "seebeck_mass_in_electron_masses": {"300 K": [2.9, 2.9, 2.9, 2.9], "600 K": [3.0, 3.0, 3.0, 3.1], "900 K": [3.1, 3.1, 3.1, 3.2]}, "highest_power_factor_over_relaxation_time_1e10_W_per_m_K2_s": {"300 K": 14, "600 K": 38, "900 K": 59}, "doping_at_that_power_factor_per_cm3": {"300 K": 4e+20, "600 K": 1e+21, "900 K": 1e+21}, "seebeck_coefficient_at_that_power_factor_microvolt_per_K": {"300 K": -131, "600 K": -150, "900 K": -200}, "gap_of_these_bands_eV": 1.31}, "structure": {"cell": {"a": 5.762}, "sites": [["V", "4a", 0, 0, 0], ["Co", "4c", 0.25, 0.25, 0.25], ["Sn", "4b", 0.5, 0.5, 0.5]], "relaxed_in": "r²SCAN", "starting_structure": "a calculated one from the Alexandria database"}, "ground_state": {"method": "r²SCAN", "program": "dft", "energy_above_hull_meV_per_atom": 11, "magnetic_order": "none"}, "notes_on_the_results": {"notes": ["HSE06's levels were calculated at every k-point. A rough fit to them, from r²SCAN's bands, served only to choose the first of those k-points.", "The bands have a gap of 1.31 eV, against a gap of 0.85 eV in r²SCAN with spin–orbit coupling.", "Within 0.3 eV of their bottom, the conduction bands have minima at X (3 valleys) and at X (3 valleys, 0.29 eV higher). Valleys with a barrier of under 15 meV between them count as one. Where two bands cross, the interpolation can make the crossing look like a valley.", "The sums count the calculated bands' states within 1.2 eV of the band edges, with BoltzTraP2's limit on the Fermi function's argument (fd._FD_XMAX) set to 60. For the second set, our script finds the mean squared velocity at each energy in bins of 0.005 meV, on up to eight randomly shifted k-meshes.", "BoltzTraP2 interpolated the bands from 144 k-points that symmetry leaves distinct, and misses further points near the edges by about 1 meV. As a check, the sums were repeated with those further points in the interpolation, with other random shifts. That changes the given tables of Seebeck coefficients and conductivities by 3% or less, with a coefficient's size taken as at least 86 μV/K and at most 500.", "The undoped crystal's own electrons and holes change the coefficient by 10 μV/K or more up to 10¹⁸ per cm³ at 900 K, and the second set's often at heavier doping and lower temperature too. Those values hang on the gap, and on giving electrons and holes the same relaxation time.", "The undoped values hang on the gap, and the coefficient above all on the assumption that electrons and holes have the same relaxation time. At 600 K they hold only for a perfect crystal, since a real one's defects can outnumber so few carriers. At 300 K so few carriers cross the gap that they aren't given.", "The highest power factor is sought among the dopings of 10¹⁷ to 10²¹ per cm³ that give the coefficient the carriers' own sign, and leave the Fermi level within 0.5 eV of the gap. At 600 and 900 K it is still rising at one of those limits."]}, "run_times": {"this_property": ["r²SCAN+SOC single point with band energies, 7 runs (3 atoms, 7×7×7 k-mesh): from 4 s (bands at 10 k-points) to 21 s (bands at 138 k-points) on 4 vCPUs, summing to 71 s.", "Gaussian-process model of a hybrid's correction to the bands, 5 runs: 2 to 5 s each on 4 vCPUs, summing to 17 s.", "HSE06+SOC single point with band energies, 4 runs (3 atoms, 5×5×5 k-mesh, light settings): from 20 s (bands at 20 k-points) to 31 s (bands at 28 k-points) on 16 vCPUs (AMD EPYC), summing to 98 s.", "HSE06+SOC single point with band energies, 2 runs (3 atoms, 5×5×5 k-mesh, light settings): 25 s (bands at 6 k-points) and 2.7 min (bands at 287 k-points) on 16 vCPUs (Intel Xeon).", "BoltzTraP2, band interpolation and Boltzmann transport, 2 runs (3 atoms, 14 bands): 29 s (144 irreducible k-points) and 37 s (184 irreducible k-points) on 4 vCPUs (AMD EPYC).", "BoltzTraP2, band interpolation and search for valleys (3 atoms, 14 bands, 144 irreducible k-points): 7 s on 4 vCPUs (AMD EPYC).", "Together these used 87 vCPU-minutes."]}}